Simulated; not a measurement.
{"step": "RhCl3* → RhCl2* + Cl*", "covered_by": "CH3CH(CH2)CH3*, 3 in the cell, or 3.0 a nm²", "abbreviations": {"CH3CH(CH2)CH3": "isobutyl, C4H9"}, "face": "RhAl(110)", "about": "Part of a network of reactions for the thermal atomic layer deposition of RhAl on itself. The slab was cut from the crystal at rev-vdW-DF2's lattice (a = 2.990 Å), and is 6.4 Å thick, with its lowest 50% of atoms held and Al and Rh outermost. In rev-vdW-DF2 it had the lowest surface energy of 8 endings of 5 low-index faces that aren't polar, each in its smallest cell, at chemical potentials midway between those of the film's equilibria with its two neighbouring solids. In rev-vdW-DF2's tests of this slab with Cl, CO and an adatom, a finer k-mesh than the energies' moved an energy of adsorption by up to 0.04 eV (2.3%), a wider cell (where the site was the same) by 0.009 eV (0.5%), and more held layers by 0.06 eV (3.7%), where the percentages are of those energies' mean size.", "method": "Plane-wave PAW DFT in our DFT code. rev-vdW-DF2 made the structures and vibrations, from starts that learned potentials proposed, and r²SCAN+rVV10, optB88-vdW and RPBE are single points on those structures. optB88-vdW is close kin to rev-vdW-DF2, so their agreement shows little. RPBE has no dispersion, so it binds large fragments too weakly, to the slab and to each other. A star marks what is adsorbed. Energies are electronic, with no zero-point energy unless they say so. PET-MAD ran with D3 dispersion. The slab is Al32Rh32, with its lowest 32 atoms held, in a cell of 1.01 nm² by 25 Å, with a dipole correction. Its k-mesh is 2×2 shifted for structures and 3×3 for energies, which are extrapolated from a Gaussian smearing of 0.2 eV. Each energy had a search for lower electronic states. rev-vdW-DF2's also tested for a magnet, and the other methods have spin only where it found one. In a bond or a structure the slab's atoms are marked (s) and the layer's (l), and z is from the slab's highest atom under the layer alone. Atoms count as bonded within 1.22 times the sum of their covalent radii plus 0.1 Å, and hollows of different stacking aren't told apart. Wavenumbers are with the slab held still, so by the reduced mass the stretch of a bond to one of its atoms is too low, by up to about half where that atom is much the lighter. The layer is held still too, so the stretch of a heavy atom's bond to one of its light atoms can be several times too low. The layer's copies are spectators, and whatever the equation names is added to them. Every structure has that same count, which stay whole on the slab but are arranged anew, and its energy is taken against the layer alone, as its own search arranged it, which needn't be the lowest way. What is added can squeeze the spectators into the rest of a small cell, which can cost more than on a wide face at this coverage. Only a metal atom that is added, bare or in a complex, may bond to spectators, and not if one of its ligands is their like. Any other bond to one counts as another species, and so as another step. Whether such a layer would form, or last at a process's temperature, isn't tested here. Each reactant and product is at its lowest found, in a cell of its own with the whole layer. But RhCl3* was sought by landing the free molecule, so a lower form may lie behind a barrier. A path may pass through such a form, and the values still count from the given one.", "the_layer_alone_in_rev-vdW-DF2": {"copies_by_their_bonds": {"C to 1 Rh": 3}}, "search": "The learned potential PET-MAD began 18 scans and 40 guesses with the bonds half made, tried tops in 64 further arrangements of the spectators, and refined the lowest. DFT tried 3 of its lowest paths, and a lower one may exist. Moves between sites, of the spectators too, are taken to be faster than the step.", "known_errors": ["Against 15 barriers of small molecules on Ru, Rh, Ir and NiAl, derived from measurements (three are those of functionals that match molecular beams, one of them RPBE), the mean absolute error was 0.41 eV (46% of the mean size) in rev-vdW-DF2, 0.50 (55%) in r²SCAN+rVV10, 0.35 (39%) in optB88-vdW and 0.16 (18%) in RPBE. On average rev-vdW-DF2 put the 7 from the gas 0.56 eV (77%) too low, the 5 splittings on the surface 0.29 eV (31%) too low and the 3 recombinations 0.28 eV (22%) too high. In rev-vdW-DF2, 29 differences between them of over 0.2 eV (0.87 on average) were 58% off, and 86% had the right sign. So rev-vdW-DF2 missed our pass mark (0.2 eV and 25%, with differences under 50% off and 85% right in sign). RPBE met it. Trends between faces are barely tested. No measured case had a halogen, a precursor or a large ligand, or was on Mo or a silicide.", "In all 26 whole reactions that were checked against tabulated enthalpies (of metal halides, carbonyls and RuO₄), all four methods put the way from the gaseous precursor to the film too far uphill, by a mean 1.6 to 1.9 eV a molecule (47% to 57% of the mean size). Their spread doesn't show this error, and how it's shared among the steps is unknown.", "That check is of clean faces. Among spectators only two values were checked, water's binding among O on Ru and CO's barrier to burning among O on Rh (with 0.44 of a layer, against the measured 0.5), and the mean absolute error was 0.18 eV (20% of the mean size) in rev-vdW-DF2, 0.33 (37%) in r²SCAN+rVV10, 0.18 (21%) in optB88-vdW and 0.27 (30%) in RPBE. These are too few for a pass.", "A lower arrangement may exist. A fragment that is no step's reactant has seldom had such a start.", "Of 161 random states and tops on covered faces, a search twice as long from another seed found one lower by over 0.1 eV for 29 (18%), by 1.12 eV at most, and only a higher one for 25. It found one for 1 of the 2 that had none.", "In 14 random cases with no spin in the narrower cells, VASP's r²SCAN+rVV10 gave the saddles' heights over their two ends within 0.008 eV of this program's on average (1.0% of their mean size), and 0.04 eV at worst."], "outcome": "The top is a saddle that was converged on DFT's forces, with a negative curvature along its mode. DFT relaxations from its two sides gave the structures before and after it. Those could stop at 0.05 eV/Å, so either may be a shelf and no true minimum.", "top_above_the_reactants_eV": {"covered": {"rev-vdW-DF2": 0.19, "r²SCAN+rVV10": 0.17, "optB88-vdW": 0.19, "RPBE": 0.27, "range": "0.10 eV, 49% of their mean size (0.02 eV without RPBE)"}, "clean": {"rev-vdW-DF2": 0.08, "r²SCAN+rVV10": 0.24, "optB88-vdW": 0.06, "RPBE": 0.05}}, "top_above_the_free_molecule_eV": {"covered": {"rev-vdW-DF2": -4.46, "r²SCAN+rVV10": -4.81, "optB88-vdW": -4.5, "RPBE": -2.12, "range": "2.69 eV, 68% of their mean size (0.35 eV without RPBE)", "signs": "agree"}, "clean": {"rev-vdW-DF2": -4.56, "r²SCAN+rVV10": -4.73, "optB88-vdW": -4.54, "RPBE": -2.96}}, "rise_of_the_top_from_the_clean_face_eV": {"rev-vdW-DF2": 0.11, "r²SCAN+rVV10": -0.07, "optB88-vdW": 0.05, "RPBE": 0.84, "range": "0.91 eV, 340% of their mean size (0.18 eV without RPBE)", "signs": "differ"}, "entrance": "PET-MAD pressed the molecule through the layer onto the slab and lifted it off in several ways, and DFT relaxed only the highest point of the lowest one or two, with the height of its centre held and springs that keep its bonds from stretching far, which can raise it. A point whose layer then moved by over 0.8 Å is passed over, so the easiest way in may be lower. It lay 4.5 Å from the slab, and at -0.62 eV against the free molecule in rev-vdW-DF2. So no clear barrier over the gas was seen, but the potential may hide one further in. The layer moved by up to 0.6 Å in that relaxation, so a point further in may lie higher.", "rates": {"about": "By transition-state theory, at kT/h over the highest in free energy of the top and the two sides, with no tunnelling, diffusion or count of equivalent paths. Where two fragments meet, a constant is per site, and is to be multiplied by both coverages. The adsorbate's atoms vibrate harmonically on a rigid slab, with imaginary modes and those under 50 cm⁻¹ raised to that, which understates the entropy of what is loosely bound. They leave out the layer's own vibrations and the entropy of its arrangements. The products apart have no energy here, so no rise to them is counted.", "°C": [200, 300, 400], "forward": {"rev-vdW-DF2_zero_point_change_to_the_top_eV": -0.02, "rev-vdW-DF2_prefactor_over_the_top_at_300_°C_per_s": "5.5e+12", "log10_rate_constant_per_s": {"rev-vdW-DF2": [10.8, 11.2, 11.4], "r²SCAN+rVV10": [11.1, 11.4, 11.6], "optB88-vdW": [10.8, 11.2, 11.4], "RPBE": [10.0, 10.5, 10.9], "range": [1.1, 0.9, 0.7], "range_without_RPBE": [0.3, 0.2, 0.2]}}, "from_the_gas": {"about": "Of an ideal gas that is trapped at every collision, and then either leaves or takes this step, on 15 sites a nm². It assumes a free way to where the path begins, which may be a ready hole in the layer, so the real chance may be orders of magnitude lower.", "collisions_per_site_and_s_at_10_Pa": [5600.0, 5100.0, 4700.0], "log10_chance_per_collision_if_the_way_in_is_free": {"rev-vdW-DF2": [0.0, 0.0, 0.0], "r²SCAN+rVV10": [0.0, 0.0, 0.0], "optB88-vdW": [0.0, 0.0, 0.0], "RPBE": [0.0, 0.0, 0.0], "range": [0.0, 0.0, 0.0], "range_without_RPBE": [0.0, 0.0, 0.0]}}}, "in_rev-vdW-DF2": {"apart": {"RhCl3*": "Rh to 2 Al and 2 Rh; Cl to 1 Rh (×2)"}, "along_the_path": {"before": {"eV_against_the_top_on_the_structures_mesh": -0.12, "parting_Rh1–Cl3_Å": 2.38, "bonded": "Rh to 2 Al and 2 Rh; Cl to 1 Rh (×2)"}, "top": {"eV_against_the_top_on_the_structures_mesh": 0.0, "parting_Rh1–Cl3_Å": 2.74, "bonded": "Rh to 2 Al and 2 Rh; Cl to 1 Al and 1 Rh; Cl to 1 Rh"}, "after": {"eV_against_the_top_on_the_structures_mesh": -0.27, "parting_Rh1–Cl3_Å": 3.44, "bonded": "Rh to 2 Al and 2 Rh; Cl to 1 Al and 2 Rh; Cl to 1 Rh"}}, "at_the_top": {"bonds_to_the_slab_Å": {"Rh1–Al(s)": [2.43, 2.47], "Rh1–Rh(s)": [2.78, 2.96], "Cl3–Rh(s)": [2.45], "Cl3–Al(s)": [2.6], "Cl4–Rh(s)": [2.41]}, "own_bonds_Å": {"Rh1–Cl2": 2.31, "Rh1–Cl3": 2.74, "Rh1–Cl4": 2.33}, "bader_charge_e": -1.76, "bader_charges_e": {"Rh1": -0.36, "Cl2": -0.47, "Cl3": -0.55, "Cl4": -0.38}, "work_function_eV": {"the_layer_alone": 4.27, "with_it": 5.06}, "wavenumbers_cm-1": "104i 59 64 69 110 124 141 153 222 235 280 297", "to_the_nearest_spectators_Å": ["Cl4–H(l) 2.64", "Rh1–H(l) 2.78", "Rh1–C(l) 3.59"], "structure_Å": "Rh1 0.00 0.00 1.83; Cl2 0.01 0.58 4.07; Cl3 -2.51 1.07 2.06; Cl4 1.81 -1.39 2.33; Al(s) 1.08 1.21 0.01; Al(s) -0.77 -1.40 -0.05; Rh(s) -1.56 1.09 -0.20; Rh(s) 1.87 -1.29 -0.07; Al(s) -4.14 1.16 0.03; H(l) 2.83 -3.82 2.48; H(l) 2.38 1.34 2.33; C(l) -1.55 -2.84 3.39"}}, "doubts": ["Some of these results are doubtful; see the notes after them."], "notes_on_the_results": {"doubts": ["In rev-vdW-DF2 1 of 5 starts of RhCl3* didn't stay as they were. The lowest of those became RhCl2* + Cl*, 0.31 eV below the given state, which may be short-lived.", "On PET-MAD 26 of 56 starts of RhCl3* broke up, so it may split where it reaches the slab, as most of those starts put it in a ready hole in the layer. Its state is only the lowest that stayed whole.", "In rev-vdW-DF2 3 of 6 starts of RhCl3* on the clean face didn't stay as they were. The lowest of those became RhCl2* + Cl*, 0.70 eV below the given state, which may be short-lived.", "On PET-MAD 102 of 112 starts of RhCl3* on the clean face broke up, so it may split as it lands. Its state is only the lowest that stayed whole."]}, "run_times": ["a search for a fragment's layers with the learned potential PET-MAD (168 atoms): 3,981 s on 16 vCPUs (AMD EPYC).", "anneals by molecular dynamics, and relaxations with a learned potential, and not DFT (103 atoms): 115 s on one shared H100.", "relaxations with a learned potential, and not DFT (103 atoms): 2 s on one shared H100.", "rev-vdW-DF2 relaxation of a slab in our DFT code, 5 runs (103 atoms): 66 to 215 s each on 16 vCPUs (AMD EPYC, Intel Xeon).", "rev-vdW-DF2 single point on a slab in our DFT code, with a search for lower electronic states, 3 runs (103 to 107 atoms): 24 to 285 s each on 16 vCPUs (AMD EPYC).", "a search for a fragment's poses with the learned potential PET-MAD (68 atoms): 1,139 s on 16 vCPUs (Intel Xeon).", "a search for a step's saddles with the learned potential PET-MAD, 2 runs (68 to 107 atoms): 828 to 876 s each on 16 vCPUs (AMD EPYC).", "a search for a fragment's poses among spectators with the learned potential PET-MAD (107 atoms): 1,256 s on 16 vCPUs (Intel Xeon).", "rev-vdW-DF2 search for a saddle and its ends in our DFT code, with the learned potential PET-MAD choosing the steps (107 atoms): 829 s on 16 vCPUs (Intel Xeon).", "r²SCAN+rVV10 single point on a slab in our DFT code, with a search for lower electronic states, 2 runs (103 to 107 atoms): 114 to 163 s each on 16 vCPUs (AMD EPYC).", "optB88-vdW single point on a slab in our DFT code, with a search for lower electronic states, 2 runs (103 to 107 atoms): 52 to 86 s each on 16 vCPUs (AMD EPYC, Intel Xeon).", "RPBE single point on a slab in our DFT code, with a search for lower electronic states, 2 runs (103 to 107 atoms): 44 to 73 s each on 16 vCPUs (AMD EPYC, Intel Xeon).", "rev-vdW-DF2 force constants of an adsorbate by finite differences in our DFT code (107 atoms): 338 s on 16 vCPUs (Intel Xeon)."]}